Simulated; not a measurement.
{"material": "amorphous Zr₁O₁.₇₁N₀.₁₉ on monolayer WSe₂", "family": "amorphous insulators on monolayer channels", "design": {"channel": "WSe2", "host": "Zr", "guest": null, "share": 0.4, "nitrogen": 0.1}, "what": "one periodic stack of amorphous Zr₁O₁.₇₁N₀.₁₉ and monolayer WSe₂, with two interfaces", "formula": "W12Zr41H8N8O74Se24", "method": "A stack is periodic, with one perfect trigonal prismatic sheet of 12 formula units between the two faces of a film of the insulator. The film was melted and quenched alone by the learned potential PET-MAD, with every mass set to 25 u, and four hydrogens on each face, which extra anions balance (two H₂O in an oxide). Restraints kept it within 21 Å, the anions apart, and each hydrogen on an anion near its face. That potential, with D3's dispersion, laid the sheet on the film and set the stack's height. Then r²SCAN+rVV10 relaxed its atoms for up to about eight steps at Γ, and r²SCAN at one other k-point lined up the sheet and the film's middle by the potentials at their atoms. The insulator's edges are medians over 6 cells of the glass alone, which PET-MAD quenched and r²SCAN relaxed. They are from PBE0 with 1/ε∞ of exact exchange, in one snapshot of PET-MAD's zero-point and 300 K vibrations. The sheet is cut from the 2H crystal, as r²SCAN+rVV10 relaxes that. Its edges are the free sheet's in HSE06, each moved as spin–orbit coupling moves r²SCAN's. The code is our DFT code, but for the crystal, the spin–orbit shifts and the glass's ε∞, which are VASP's.", "check_against_measurements": {"summary": "This method failed its check, against 20 barriers for holes by photoemission on MoS₂ and WS₂ of one or more layers. A change of insulator was 1.31 eV off (root mean square), where 0.5 was allowed and predicting no change gives 1.28. The values were 1.0 eV off, and the worst, one each of TiO₂ and ZnO, 2.5 eV. Three changes of channel on silica were 0.95 eV off, against 0.57. Six conduction edges by internal photoemission were from 0.4 eV too low to 1.4 eV too high. These figures are from before hydrogen was tethered to the anions in the melt. The channel's gap, which the barrier for electrons subtracts, is unchecked, as are the density, the permittivity and the bonds.", "properties": {}}, "caveats": ["The barriers rest on the dipoles of the film's faces, which the potential and the assumed amount of hydrogen set, and the standard errors leave that out. The potential feels no long-range field, and nothing keeps a film unpolarised. So a stack's barriers are for the film's middle, between faces whose own can differ by 2 eV. An insulator that is grown on a sheet may meet it quite differently, and its screening of the sheet's gap isn't included.", "A stack has a gap if r²SCAN gives it over 0.3 eV at its one k-point. The others are averaged in, and the mean is unsound if they are the majority.", "By our own rule, a cell is partly crystallised if its cations' strongest Bragg peak is over half a perfect crystal's. Glassy ones have 0.15 to 0.4 of it, and some lie between.", "The hybrid's gaps of these glasses can miss those of real films by about 2 eV either way. Silica's is 9.9 eV against a measured 8.9 (Afanas'ev and Stesmans, 2000).", "The quick quench leaves defects in some films, such as molecules of water, or silicon with under four anions."], "this_stack": {"electron_barrier_ev": 0.647, "hole_barrier_ev": 2.326, "r2scan_gap_at_one_k_point_ev": 2.267}, "mean_of_all_stacks": {"electron_barrier_ev": 0.784, "hole_barrier_ev": 2.19, "percent_with_a_gap": 100.0}, "partly_crystallised": false, "strongest_bragg_peak_of_the_cations": 0.237, "closest_pair_across_without_hydrogen": {"atoms": "Se–O", "angstrom": 3.01}, "hydrogens_on_no_anion": 0, "oxygens_with_two_or_more_hydrogens": 0, "quench_ps": 15.0, "structure_from_learned_potential": {"lattice_angstrom": [[11.424, 0.0, 0.0], [-5.712, 9.894, 0.0], [0.0, 0.0, 23.261]], "sites_fractional": [["W", 0.1773, 0.6762, 0.0639], ["Se", 0.8446, 0.3404, 0.9921], ["Se", 0.8427, 0.3403, 0.1353], ["W", 0.3445, 0.007, 0.0641], ["Se", 0.0106, 0.6741, 0.992], ["Se", 0.0096, 0.674, 0.1351], ["W", 0.1774, 0.1733, 0.0647], ["Se", 0.8444, 0.8415, 0.9922], ["Se", 0.8431, 0.8404, 0.1352], ["W", 0.3454, 0.5084, 0.0647], ["Se", 0.0108, 0.1734, 0.9935], ["Se", 0.0099, 0.1736, 0.1358], ["W", 0.5108, 0.8412, 0.0636], ["Se", 0.1784, 0.5085, 0.9943], ["Se", 0.1762, 0.5084, 0.1351], ["W", 0.5108, 0.3402, 0.0633], ["Se", 0.1779, 0.0066, 0.9937], ["Se", 0.1769, 0.0065, 0.1359], ["W", 0.6774, 0.6746, 0.0633], ["Se", 0.3431, 0.3406, 0.9929], ["Se", 0.3452, 0.3404, 0.1352], ["W", 0.8428, 0.0067, 0.064], ["Se", 0.5101, 0.6735, 0.9921], ["Se", 0.5123, 0.6757, 0.1351], ["W", 0.6774, 0.1739, 0.0634], ["Se", 0.3443, 0.8411, 0.992], ["Se", 0.3446, 0.8413, 0.1354], ["W", 0.8442, 0.5071, 0.0634], ["Se", 0.5106, 0.1735, 0.9919], ["Se", 0.5112, 0.1743, 0.1349], ["W", 0.0101, 0.84, 0.0641], ["Se", 0.6772, 0.5071, 0.992], ["Se", 0.6777, 0.5074, 0.1342], ["W", 0.0091, 0.3401, 0.0644], ["Se", 0.6776, 0.0074, 0.9919], ["Se", 0.6767, 0.0075, 0.1352], ["O", 0.9274, 0.0809, 0.6392], ["O", 0.804, 0.2256, 0.6271], ["Zr", 0.4458, 0.3044, 0.4931], ["Zr", 0.6895, 0.9795, 0.3487], ["O", 0.6349, 0.8445, 0.2842], ["O", 0.993, 0.5147, 0.3751], ["O", 0.1993, 0.3357, 0.7834], ["O", 0.3881, 0.1366, 0.7682], ["O", 0.9313, 0.2912, 0.7773], ["Zr", 0.5836, 0.2754, 0.8007], ["O", 0.4178, 0.2108, 0.4105], ["N", 0.2079, 0.5329, 0.4841], ["O", 0.9992, 0.8504, 0.4337], ["Zr", 0.6801, 0.9994, 0.6484], ["O", 0.2939, 0.4186, 0.3497], ["O", 0.0791, 0.9517, 0.5464], ["Zr", 0.194, 0.9604, 0.4773], ["O", 0.8251, 0.8957, 0.3642], ["O", 0.6485, 0.5412, 0.2736], ["O", 0.1487, 0.7739, 0.5155], ["N", 0.4887, 0.3882, 0.8152], ["Zr", 0.7218, 0.7385, 0.3061], ["O", 0.0776, 0.3567, 0.875], ["O", 0.8713, 0.703, 0.5612], ["Zr", 0.6381, 0.2792, 0.6252], ["O", 0.0057, 0.6736, 0.6637], ["O", 0.5387, 0.6071, 0.3558], ["O", 0.8225, 0.1584, 0.3212], ["Zr", 0.6216, 0.8607, 0.4815], ["O", 0.3648, 0.0134, 0.2987], ["O", 0.2586, 0.8583, 0.4217], ["O", 0.0313, 0.0612, 0.7581], ["O", 0.9351, 0.5377, 0.2626], ["Zr", 0.8875, 0.9285, 0.5726], ["O", 0.8229, 0.6532, 0.3678], ["Zr", 0.4207, 0.3914, 0.6243], ["Zr", 0.1235, 0.6391, 0.4459], ["O", 0.3776, 0.094, 0.5129], ["N", 0.5261, 0.0627, 0.6294], ["Zr", 0.3554, 0.8514, 0.351], ["O", 0.7603, 0.0118, 0.7312], ["O", 0.1087, 0.0431, 0.3513], ["O", 0.4878, 0.6539, 0.4914], ["N", 0.7144, 0.3299, 0.3749], ["O", 0.5548, 0.7035, 0.7685], ["O", 0.3125, 0.7335, 0.2717], ["Zr", 0.8818, 0.9286, 0.7099], ["Zr", 0.8065, 0.6468, 0.6463], ["O", 0.771, 0.713, 0.7241], ["Zr", 0.7685, 0.3782, 0.4585], ["N", 0.7928, 0.8416, 0.491], ["O", 0.1635, 0.1265, 0.8735], ["O", 0.0422, 0.5664, 0.771], ["Zr", 0.0558, 0.2839, 0.653], ["O", 0.0624, 0.3308, 0.5712], ["O", 0.7435, 0.4666, 0.7779], ["O", 0.0362, 0.4411, 0.6785], ["N", 0.6746, 0.2375, 0.5262], ["Zr", 0.4434, 0.463, 0.2923], ["O", 0.4611, 0.2543, 0.6721], ["Zr", 0.3816, 0.0284, 0.6948], ["O", 0.1718, 0.1274, 0.4592], ["O", 0.4355, 0.8425, 0.5192], ["Zr", 0.1669, 0.6559, 0.6914], ["Zr", 0.155, 0.4882, 0.8035], ["Zr", 0.637, 0.5783, 0.7922], ["O", 0.3005, 0.8381, 0.7343], ["O", 0.962, 0.866, 0.6455], ["O", 0.1396, 0.775, 0.324], ["O", 0.2541, 0.6421, 0.377], ["O", 0.6788, 0.2233, 0.7351], ["Zr", 0.1515, 0.3056, 0.4974], ["O", 0.3895, 0.2698, 0.3074], ["Zr", 0.0475, 0.1697, 0.8302], ["Zr", 0.8143, 0.6738, 0.4733], ["O", 0.6384, 0.3011, 0.2685], ["N", 0.7203, 0.8366, 0.6345], ["O", 0.062, 0.2336, 0.4087], ["N", 0.6908, 0.0027, 0.552], ["O", 0.6134, 0.5621, 0.6239], ["O", 0.8538, 0.0683, 0.8522], ["O", 0.3414, 0.3857, 0.4481], ["Zr", 0.7502, 0.1212, 0.8025], ["O", 0.6492, 0.4759, 0.4715], ["O", 0.541, 0.9545, 0.8168], ["O", 0.3029, 0.3145, 0.5493], ["O", 0.3008, 0.6504, 0.8411], ["O", 0.3927, 0.5726, 0.6136], ["Zr", 0.841, 0.2012, 0.5413], ["Zr", 0.8705, 0.4138, 0.732], ["O", 0.4722, 0.4796, 0.712], ["Zr", 0.2508, 0.2315, 0.378], ["Zr", 0.012, 0.8408, 0.3401], ["O", 0.5356, 0.34, 0.5711], ["O", 0.2824, 0.5907, 0.7324], ["O", 0.779, 0.4535, 0.6605], ["Zr", 0.1103, 0.581, 0.2989], ["O", 0.9658, 0.1125, 0.5148], ["O", 0.912, 0.3179, 0.464], ["O", 0.7643, 0.0312, 0.4324], ["Zr", 0.4206, 0.7661, 0.7775], ["Zr", 0.7842, 0.4891, 0.3142], ["O", 0.0741, 0.3944, 0.3023], ["O", 0.5082, 0.8355, 0.6851], ["O", 0.9036, 0.8046, 0.2705], ["Zr", 0.3469, 0.3021, 0.7524], ["Zr", 0.9425, 0.0099, 0.4344], ["O", 0.7249, 0.6805, 0.8602], ["Zr", 0.5203, 0.1955, 0.3404], ["Zr", 0.5492, 0.6821, 0.6755], ["Zr", 0.3879, 0.5847, 0.4129], ["O", 0.2276, 0.7068, 0.6092], ["Zr", 0.5131, 0.0383, 0.5433], ["Zr", 0.3315, 0.6514, 0.551], ["O", 0.3347, 0.5051, 0.2382], ["O", 0.2313, 0.2939, 0.6681], ["O", 0.9226, 0.5731, 0.4726], ["Zr", 0.9498, 0.3082, 0.369], ["Zr", 0.0968, 0.8084, 0.5961], ["O", 0.5396, 0.0314, 0.3604], ["O", 0.6664, 0.2064, 0.8539], ["O", 0.5093, 0.8109, 0.4006], ["O", 0.2354, 0.9625, 0.6425], ["H", 0.6017, 0.3008, 0.2311], ["H", 0.2919, 0.0049, 0.2753], ["H", 0.241, 0.451, 0.2506], ["H", 0.3709, 0.7009, 0.2578], ["H", 0.2021, 0.0876, 0.8987], ["H", 0.7564, 0.7436, 0.8914], ["H", 0.1235, 0.3861, 0.9115], ["H", 0.5095, 0.985, 0.8487]]}, "structure_after_r2scan": {"lattice_angstrom": [[11.424, 0.0, 0.0], [-5.712, 9.894, 0.0], [0.0, 0.0, 23.261]], "sites_fractional": [["W", 0.1942, 0.683, 0.061], ["Se", 0.8607, 0.3465, 0.9885], ["Se", 0.8604, 0.3466, 0.1332], ["W", 0.3617, 0.0134, 0.0615], ["Se", 0.0272, 0.6807, 0.9889], ["Se", 0.0271, 0.6805, 0.1332], ["W", 0.1949, 0.1807, 0.0617], ["Se", 0.8611, 0.8476, 0.9891], ["Se", 0.8599, 0.8465, 0.133], ["W", 0.3625, 0.5138, 0.0617], ["Se", 0.0274, 0.1785, 0.9902], ["Se", 0.027, 0.18, 0.1333], ["W", 0.5277, 0.8471, 0.061], ["Se", 0.1959, 0.5155, 0.991], ["Se", 0.1923, 0.5143, 0.1318], ["W", 0.5277, 0.347, 0.0607], ["Se", 0.1947, 0.0132, 0.9905], ["Se", 0.194, 0.0128, 0.1334], ["W", 0.6947, 0.6805, 0.0606], ["Se", 0.3606, 0.347, 0.9892], ["Se", 0.3623, 0.3469, 0.1331], ["W", 0.8601, 0.013, 0.0613], ["Se", 0.5275, 0.68, 0.989], ["Se", 0.5294, 0.6813, 0.1327], ["W", 0.6948, 0.1808, 0.0608], ["Se", 0.3617, 0.8481, 0.989], ["Se", 0.3617, 0.8473, 0.1332], ["W", 0.8617, 0.5132, 0.0608], ["Se", 0.5272, 0.18, 0.9891], ["Se", 0.5283, 0.1807, 0.1327], ["W", 0.0265, 0.8461, 0.0614], ["Se", 0.6946, 0.5131, 0.9888], ["Se", 0.6953, 0.5138, 0.1324], ["W", 0.0256, 0.3458, 0.0611], ["Se", 0.6942, 0.0136, 0.989], ["Se", 0.6939, 0.0139, 0.1331], ["O", 0.9215, 0.078, 0.6406], ["O", 0.7979, 0.2214, 0.6308], ["Zr", 0.4399, 0.305, 0.4939], ["Zr", 0.6837, 0.977, 0.3493], ["O", 0.6306, 0.8415, 0.2853], ["O", 0.9853, 0.5124, 0.3767], ["O", 0.193, 0.3348, 0.7832], ["O", 0.3822, 0.1319, 0.7692], ["O", 0.9262, 0.2851, 0.7762], ["Zr", 0.5785, 0.2708, 0.8013], ["O", 0.4125, 0.2108, 0.4118], ["N", 0.2024, 0.5316, 0.486], ["O", 0.996, 0.8514, 0.4348], ["Zr", 0.6736, 0.9963, 0.6505], ["O", 0.2891, 0.4201, 0.3494], ["O", 0.0732, 0.9516, 0.5473], ["Zr", 0.1899, 0.9616, 0.4782], ["O", 0.8212, 0.8948, 0.3654], ["O", 0.6455, 0.539, 0.2769], ["O", 0.1447, 0.7747, 0.5164], ["N", 0.4827, 0.3827, 0.8172], ["Zr", 0.7176, 0.7369, 0.3079], ["O", 0.0689, 0.3511, 0.8749], ["O", 0.865, 0.7024, 0.5619], ["Zr", 0.6303, 0.2764, 0.6261], ["O", 0.0002, 0.6712, 0.663], ["O", 0.5352, 0.6057, 0.358], ["O", 0.8168, 0.1554, 0.3221], ["Zr", 0.6166, 0.8586, 0.4821], ["O", 0.3569, 0.0124, 0.3002], ["O", 0.2562, 0.861, 0.4229], ["O", 0.0274, 0.0639, 0.7569], ["O", 0.9311, 0.5373, 0.2643], ["Zr", 0.8808, 0.926, 0.5728], ["O", 0.8187, 0.6532, 0.3708], ["Zr", 0.4158, 0.3897, 0.6259], ["Zr", 0.1186, 0.6389, 0.4477], ["O", 0.3742, 0.0937, 0.5138], ["N", 0.5194, 0.0584, 0.63], ["Zr", 0.3487, 0.8498, 0.3515], ["O", 0.754, 0.0063, 0.7327], ["O", 0.1032, 0.0434, 0.3532], ["O", 0.4839, 0.6515, 0.4921], ["N", 0.7108, 0.3253, 0.3776], ["O", 0.547, 0.6996, 0.7711], ["O", 0.3049, 0.7298, 0.2727], ["Zr", 0.8772, 0.9262, 0.7104], ["Zr", 0.8019, 0.6445, 0.6462], ["O", 0.7622, 0.7108, 0.7238], ["Zr", 0.7653, 0.376, 0.4613], ["N", 0.7885, 0.8401, 0.4912], ["O", 0.1792, 0.1348, 0.8659], ["O", 0.0321, 0.5604, 0.7704], ["Zr", 0.0523, 0.2791, 0.657], ["O", 0.058, 0.3253, 0.5747], ["O", 0.7355, 0.4604, 0.7765], ["O", 0.0321, 0.4387, 0.6785], ["N", 0.672, 0.2372, 0.5299], ["Zr", 0.4405, 0.4623, 0.2937], ["O", 0.4586, 0.2519, 0.6742], ["Zr", 0.3759, 0.0238, 0.6961], ["O", 0.1686, 0.1287, 0.4607], ["O", 0.4308, 0.839, 0.5207], ["Zr", 0.1605, 0.6533, 0.6919], ["Zr", 0.1461, 0.4851, 0.8041], ["Zr", 0.6288, 0.5717, 0.7917], ["O", 0.2931, 0.8344, 0.7356], ["O", 0.9561, 0.8633, 0.6464], ["O", 0.1339, 0.7721, 0.327], ["O", 0.2475, 0.641, 0.3789], ["O", 0.6712, 0.2159, 0.7358], ["Zr", 0.145, 0.305, 0.4989], ["O", 0.3847, 0.2689, 0.3088], ["Zr", 0.0452, 0.1684, 0.8306], ["Zr", 0.8087, 0.6718, 0.4723], ["O", 0.6364, 0.3015, 0.2714], ["N", 0.7139, 0.8344, 0.6348], ["O", 0.0565, 0.2329, 0.4098], ["N", 0.6869, 0.0004, 0.5532], ["O", 0.608, 0.5593, 0.6262], ["O", 0.8518, 0.0619, 0.852], ["O", 0.3357, 0.3857, 0.4484], ["Zr", 0.7463, 0.1163, 0.804], ["O", 0.6442, 0.4728, 0.4726], ["O", 0.5359, 0.9519, 0.8176], ["O", 0.2987, 0.3173, 0.5502], ["O", 0.29, 0.6471, 0.8421], ["O", 0.3882, 0.57, 0.6166], ["Zr", 0.8378, 0.2001, 0.5449], ["Zr", 0.8631, 0.4062, 0.7306], ["O", 0.4679, 0.4767, 0.7146], ["Zr", 0.2453, 0.2322, 0.3788], ["Zr", 0.0086, 0.8411, 0.3416], ["O", 0.528, 0.3377, 0.5723], ["O", 0.2749, 0.588, 0.7337], ["O", 0.7746, 0.4504, 0.6599], ["Zr", 0.1048, 0.5777, 0.3004], ["O", 0.9607, 0.1114, 0.5155], ["O", 0.9095, 0.3174, 0.4671], ["O", 0.7584, 0.0291, 0.4332], ["Zr", 0.4128, 0.7623, 0.7795], ["Zr", 0.782, 0.4874, 0.3168], ["O", 0.0654, 0.391, 0.3047], ["O", 0.5025, 0.833, 0.6877], ["O", 0.8988, 0.7999, 0.2726], ["Zr", 0.3401, 0.2969, 0.7548], ["Zr", 0.9384, 0.0103, 0.4352], ["O", 0.721, 0.6762, 0.8599], ["Zr", 0.5144, 0.1936, 0.3419], ["Zr", 0.5455, 0.6799, 0.6781], ["Zr", 0.3826, 0.5836, 0.4135], ["O", 0.2234, 0.7044, 0.61], ["Zr", 0.508, 0.0358, 0.5442], ["Zr", 0.3287, 0.6483, 0.5531], ["O", 0.3512, 0.521, 0.2365], ["O", 0.2285, 0.2901, 0.6699], ["O", 0.9179, 0.5723, 0.4747], ["Zr", 0.9411, 0.3046, 0.3705], ["Zr", 0.0913, 0.8082, 0.5967], ["O", 0.5346, 0.0291, 0.3595], ["O", 0.6657, 0.2048, 0.8542], ["O", 0.5041, 0.8093, 0.4013], ["O", 0.2307, 0.9607, 0.6432], ["H", 0.6012, 0.309, 0.2347], ["H", 0.2859, 0.0079, 0.2764], ["H", 0.254, 0.4633, 0.235], ["H", 0.3641, 0.6987, 0.2577], ["H", 0.2086, 0.0778, 0.8833], ["H", 0.7504, 0.7615, 0.8785], ["H", 0.1155, 0.3815, 0.9113], ["H", 0.5061, 0.9828, 0.8501]]}, "definitions": "The barrier for holes is the channel's valence edge less the insulator's, and that for electrons is the insulator's conduction edge less the channel's. By our own rule, the glass's valence edge passes over one filled level for every 20 anions, which in oxides usually puts it 0.2 to 0.7 eV under the highest, and with nitrogen can put it further. Its conduction edge passes over up to as many empty levels that are spread over fewer than ten atoms.", "run_times": ["r²SCAN and HSE06 on the channel in our DFT code, 2 runs (3 to 12 atoms): 24 to 45 s each on 16 vCPUs (AMD EPYC, Intel Xeon).", "melt, quench and vibrations of the glass with PET-MAD, 6 runs (99 atoms): 1,173 to 2,043 s each on 4 vCPUs (AMD EPYC, Intel Xeon).", "r²SCAN relaxation of the glass in our DFT code, 6 runs (99 atoms): 108 to 392 s each on 16 vCPUs (AMD EPYC).", "levels of the glass in our DFT code, once with HSE06 and twice with dielectric-dependent PBE0, 6 runs (99 atoms): 217 to 528 s each on 16 vCPUs (AMD EPYC, Intel Xeon).", "melt and quench of the film with PET-MAD, 16 runs (131 atoms): 1,052 to 2,752 s each on 4 vCPUs (AMD EPYC, Intel Xeon).", "relaxation of the sheet on the film with PET-MAD and D3, 16 runs (167 atoms): 321 to 885 s each on 4 vCPUs (AMD EPYC, Intel Xeon).", "r²SCAN+rVV10 relaxation of the stack in our DFT code, 16 runs (167 atoms): 103 to 234 s each on 16 vCPUs (AMD EPYC, Intel Xeon)."]}